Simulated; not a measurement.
{"subject": "A step of wet etching: the Si–N bond of Si(NH₂)₃–N(CH₃)₂, attacked in water by water, with 3 further water molecules", "context": "The cluster is a free molecule that stands for one site of SiCN, with no lattice to hold it. The etchant is met in rinses and every aqueous bath. Clusters and etchants are crossed systematically, so this needn't be a workable etch, and one step's rate isn't a film's etch rate.", "cluster_smiles": "C[N:2](C)[Si:1](N)(N)N", "etchant_smiles": "[OH2:3]", "numbered_atoms": "1 is the centre, 2 leaves it, and 3 or an atom like it attacks. Protons on N, O, S and halogens are free to move, so the names are of the starting forms.", "total_charge": 0, "method": {"search": "A learned potential (OrbMol-v2), with a correction for the solvent that we fitted to DFT, searched at random for the complexes, intermediates and saddles, with protons passing directly or by way of the other molecules. It kept only paths on which the named etchant breaks the named bond, though a water may bind the centre too, and which leave the cluster's other bonds whole. So an attack by another of the molecules, on another bond or on a capping group may be faster. Most of that search ran on a quicker network that we taught to copy the potential, which then refined the lowest. All structures are closed shells, so no path by way of radicals, or of the solid's own electrons and holes, was searched.", "structures_and_vibrations": "B3LYP-D4 in PySCF, in a C-PCM continuum of water with SMD's radii (but at least 2 Å for metals), then converged the lowest candidates, followed each saddle downhill to both its ends by relaxations in short steps, and gave the vibrations, by differences of its forces. Its basis is def2-SVP on H to F, and def2-TZVP on heavier atoms without the main groups' f functions, with diffuse functions on N, chalcogens and halogens. Every structure, vibration and energy here is from DFT or beyond. ", "energies": "Final energies are single points by PySCF, in the def2-TZVPD basis with density fitting, in SMD's continuum of water at 25 °C, with SMD18's radii for Br and I and at least 2 Å for each metal. Elements past Kr have def2's scalar-relativistic core potentials, and there is no other relativity, no spin–orbit coupling and no counterpoise correction. The second continuum is C-PCM, with 1.2 times the van der Waals radii (1.32 Å for H, and at least 2.4 Å for metals) and no surface tensions. The values in a vacuum are on the same structures. There most ions with two or more negative charges don't bind their last electrons, which only the basis holds in. CCSD(T) is a composite estimate of its basis limit in a vacuum, with ωB97M-V's solvation energy added: Hartree–Fock in quadruple zeta, MP2's correlation extrapolated from triple and quadruple zeta (both by PySCF), and Psi4's DLPNO-CCSD(T) less its local MP2 in triple zeta, with its normal cut-offs, but for a tight one on pairs and looser ones on triples. The bases are jun-cc-pV(n+d)Z for H, B to F and Al to Cl, cc-pwCVnZ for the d block, and aug-cc-pwCVnZ less its highest diffuse shell for the heavier p block, with core potentials from Cu on. The d block's outer cores and the heavier p block's d shells are correlated, and other cores are frozen. On 14 small reactions of ours, the local approximation was 0.014 eV (0.6% of their mean size) from canonical CCSD(T) on average, and at most 0.04 eV (3%), and bound every complex a little too weakly.", "charges_and_bond_orders": "Charges, Wiberg's bond orders (both in intrinsic atomic orbitals) and frontier levels are ωB97M-V's in SMD. Atoms are numbered by their lines in that point's own structure, and angles are in degrees.", "free_energies": "A free energy adds to each method's energy the zero-point and thermal terms of a rigid rotor and harmonic oscillator, with Grimme's free-rotor entropy for soft modes, at 1 mol/L. Each state is the lowest arrangement that was found for it, with no symmetry number or entropy of conformers, so values are for one bond. Changes of conformer and of hydrogen bonds, the moves of protons away from an intermediate's centre or within the reactants' and products' complexes, and a metal's uptake of water are all taken to be fast.", "barriers_and_rates": "The barrier is the largest rise in free energy along the path, from the separate reactants, their complex, or any intermediate that is reached before that rise's top. B3LYP-D4, with estimated thermal terms, judges which minima off the path are so reached. But where such a minimum seemed deep enough to raise the barrier, and its way in lay within about 30 kJ/mol of that top, ωB97M-V at 25 °C settles it for all methods. Every method's barrier is along the path that is lowest by ωB97M-V, which needn't be its own lowest. Rates are Eyring's, with no tunnelling or recrossing. The continuum is that of pure water at 25 °C at every temperature, which is a rough stand-in for a hot or concentrated bath, and its own entropy is counted in the energy. Bringing molecules together costs a gas's entropy here, so a barrier from the separate reactants probably grows too fast with temperature, by roughly 15 kJ/mol in 100 K, and these rates give no reliable activation energy."}, "known_errors": "These calculations missed their check against measurements, in every method. On 31 measured rates of molecules in water, ωB97M-V's barriers are 13 kJ/mol (17%) off on average, which is over a hundredfold in rate. It orders 49 of 53 clearly different pairs of molecules' rates rightly, but its differences are about as far off as the measured ones are large. Against 19 etch rates of Si, Ge and their compounds, each taken as one site's barrier, it's 27 kJ/mol (30%) off, and orders only 16 of 21 clear pairs rightly, so it doesn't predict selectivities. Its 22 activation energies are 30 kJ/mol (51%) too low on average. No molecule tested an oxidation, fluoride's attack on Si, or any bond of Si or Ge but Si–O, and nothing tested HfO₂, ZrO₂, a low-k film or any III–V compound but AlN. For Si–N bonds, ωB97M-V's barriers are 38 kJ/mol (40%) too low on average against six etch rates of silicon nitride, and they wrongly make it faster than silica in dilute HF. In our own tests, three new searches in place of the one, with an earlier and less thorough way of following them up, moved 102 barriers by 4 kJ/mol (6%) on average, 13 of them by over 10, and by at most 26. Converging and vibrating the structures again in a triple-zeta basis on every atom moved 21 smaller cases' barriers by 1.2 kJ/mol (1.4%) on average, and by at most 4. The forces leave out the grid's response. Adding it, on a finer grid, moved 34 structures' free energies by 0.3 kJ/mol on average (0.4% of a typical barrier), and by at most 3.", "separate_reactants": {"about": "The zero of every level is the cluster alone at 1 mol/L, and the etchant together with its waters at 13.8 mol/L, which is pure water's 55.3 shared among such clusters, each in the continuum.", "cluster": {"centre": "Si4", "centre's_charge": 1.71, "centre's_neighbours": [{"atoms": "Si4–N2", "group": "N(C)(C), which leaves", "length_ang": 1.728, "bond_order": 0.76, "charge": -0.7, "hydrogen_bonds_accepted": 0}, {"atoms": "Si4–N5", "group": "NH₂", "length_ang": 1.725, "bond_order": 0.8, "charge": -1.05, "hydrogen_bonds_accepted": 0, "angle_from_the_leaving_atom": 105}, {"atoms": "Si4–N6", "group": "NH₂", "length_ang": 1.725, "bond_order": 0.8, "charge": -1.05, "hydrogen_bonds_accepted": 0, "angle_from_the_leaving_atom": 105}, {"atoms": "Si4–N7", "group": "NH₂", "length_ang": 1.729, "bond_order": 0.79, "charge": -1.06, "hydrogen_bonds_accepted": 0, "angle_from_the_leaving_atom": 121}], "highest_filled_eV": -8.281, "lowest_empty_eV": 0.915}, "etchant_with_its_waters": {"molecules": "4 H₂O", "highest_filled_eV": -11.552}}, "mechanism": "associative: the centre takes a new group, and the bond breaks afterwards", "lowest_path_found": [{"point": "the reactants' complex", "molecules": "SiC₂H₁₂N₄ + 4 H₂O", "free_energy_at_25_C_kJ_per_mol": {"ωB97M-V": 6.8, "PBE0-D3(BJ)": -2.0, "r²SCAN-D4": -1.6, "LC-ωPBE-D3(BJ)": 2.0, "ωB97M-V in C-PCM": 21.6}, "energy_without_thermal_terms_by_ωB97M-V_kJ_per_mol": -44.9, "centre": "Si4", "centre's_charge": 1.74, "centre's_neighbours": [{"atoms": "Si4–N2", "group": "N(C)(C), which leaves", "length_ang": 1.742, "bond_order": 0.73, "charge": -0.68, "hydrogen_bonds_accepted": 1}, {"atoms": "Si4–N5", "group": "NH₂", "length_ang": 1.729, "bond_order": 0.8, "charge": -1.0, "hydrogen_bonds_accepted": 1, "angle_from_the_leaving_atom": 106}, {"atoms": "Si4–N6", "group": "NH₂", "length_ang": 1.73, "bond_order": 0.79, "charge": -1.0, "hydrogen_bonds_accepted": 1, "angle_from_the_leaving_atom": 110}, {"atoms": "Si4–N7", "group": "NH₂", "length_ang": 1.735, "bond_order": 0.78, "charge": -1.01, "hydrogen_bonds_accepted": 1, "angle_from_the_leaving_atom": 118}], "imaginary_modes_counted_as_real_per_cm": ["20i"]}, {"point": "saddle 1", "what": "Between the two ends of its descents, Si4–O9 forms.", "unstable_mode_per_cm": "102i", "that_mode_mostly_changes": ["Si4–O9"], "free_energy_at_25_C_kJ_per_mol": {"ωB97M-V": 52.5, "PBE0-D3(BJ)": 55.2, "r²SCAN-D4": 44.5, "LC-ωPBE-D3(BJ)": 50.9, "ωB97M-V in C-PCM": 65.8}, "energy_without_thermal_terms_by_ωB97M-V_kJ_per_mol": -0.3, "centre": "Si4", "centre's_charge": 1.72, "centre's_neighbours": [{"atoms": "Si4–N2", "group": "NH(C)(C), which leaves", "length_ang": 1.899, "bond_order": 0.47, "charge": -0.48, "hydrogen_bonds_accepted": 0}, {"atoms": "Si4–N5", "group": "NH₂", "length_ang": 1.72, "bond_order": 0.81, "charge": -1.05, "hydrogen_bonds_accepted": 0, "angle_from_the_leaving_atom": 104}, {"atoms": "Si4–N6", "group": "NH₂", "length_ang": 1.697, "bond_order": 0.86, "charge": -1.03, "hydrogen_bonds_accepted": 0, "angle_from_the_leaving_atom": 109}, {"atoms": "Si4–N7", "group": "NH₂", "length_ang": 1.697, "bond_order": 0.86, "charge": -1.03, "hydrogen_bonds_accepted": 0, "angle_from_the_leaving_atom": 107}, {"atoms": "Si4–O9", "group": "OH", "length_ang": 2.609, "bond_order": 0.14, "charge": -0.93, "hydrogen_bonds_accepted": 2, "angle_from_the_leaving_atom": 73}]}, {"point": "intermediate 1", "what": "an adduct", "molecules": "SiC₂H₁₄N₄O + 3 H₂O", "free_energy_at_25_C_kJ_per_mol": {"ωB97M-V": -11.3, "PBE0-D3(BJ)": -11.0, "r²SCAN-D4": -19.3, "LC-ωPBE-D3(BJ)": -12.3, "ωB97M-V in C-PCM": 2.4}, "energy_without_thermal_terms_by_ωB97M-V_kJ_per_mol": -83.4, "centre": "Si4", "centre's_charge": 1.72, "centre's_neighbours": [{"atoms": "Si4–N2", "group": "NH(C)(C), which leaves", "length_ang": 2.196, "bond_order": 0.32, "charge": -0.47, "hydrogen_bonds_accepted": 0}, {"atoms": "Si4–N5", "group": "NH₂", "length_ang": 1.731, "bond_order": 0.8, "charge": -1.04, "hydrogen_bonds_accepted": 0, "angle_from_the_leaving_atom": 87}, {"atoms": "Si4–N6", "group": "NH₂", "length_ang": 1.763, "bond_order": 0.72, "charge": -1.0, "hydrogen_bonds_accepted": 1, "angle_from_the_leaving_atom": 85}, {"atoms": "Si4–N7", "group": "NH₂", "length_ang": 1.757, "bond_order": 0.73, "charge": -0.99, "hydrogen_bonds_accepted": 1, "angle_from_the_leaving_atom": 86}, {"atoms": "Si4–O10", "group": "OH", "length_ang": 1.75, "bond_order": 0.58, "charge": -0.91, "hydrogen_bonds_accepted": 1, "angle_from_the_leaving_atom": 176}]}, {"point": "saddle 2", "what": "Between the two ends of its descents, Si4–N2 breaks.", "unstable_mode_per_cm": "50i", "that_mode_mostly_changes": ["N2–Si4"], "free_energy_at_25_C_kJ_per_mol": {"ωB97M-V": -10.0, "PBE0-D3(BJ)": -9.7, "r²SCAN-D4": -16.7, "LC-ωPBE-D3(BJ)": -7.6, "ωB97M-V in C-PCM": -0.2}, "energy_without_thermal_terms_by_ωB97M-V_kJ_per_mol": -72.3, "centre": "Si4", "centre's_charge": 1.77, "centre's_neighbours": [{"atoms": "Si4–N2", "group": "NH(C)(C), which leaves", "length_ang": 2.712, "bond_order": 0.13, "charge": -0.51, "hydrogen_bonds_accepted": 0}, {"atoms": "Si4–N5", "group": "NH₂", "length_ang": 1.72, "bond_order": 0.81, "charge": -1.04, "hydrogen_bonds_accepted": 0, "angle_from_the_leaving_atom": 82}, {"atoms": "Si4–N6", "group": "NH₂", "length_ang": 1.739, "bond_order": 0.75, "charge": -1.0, "hydrogen_bonds_accepted": 1, "angle_from_the_leaving_atom": 79}, {"atoms": "Si4–N7", "group": "NH₂", "length_ang": 1.746, "bond_order": 0.74, "charge": -1.0, "hydrogen_bonds_accepted": 1, "angle_from_the_leaving_atom": 79}, {"atoms": "Si4–O10", "group": "OH", "length_ang": 1.694, "bond_order": 0.67, "charge": -0.9, "hydrogen_bonds_accepted": 1, "angle_from_the_leaving_atom": 175}]}, {"point": "the products' complex", "molecules": "SiH₆N₃O⁻ + C₂H₈N⁺ + 3 H₂O", "free_energy_at_25_C_kJ_per_mol": {"ωB97M-V": -43.0, "PBE0-D3(BJ)": -54.1, "r²SCAN-D4": -60.7, "LC-ωPBE-D3(BJ)": -47.6, "ωB97M-V in C-PCM": -30.9}, "energy_without_thermal_terms_by_ωB97M-V_kJ_per_mol": -101.1, "centre": "Si4", "centre's_charge": 1.76, "centre's_neighbours": [{"atoms": "Si4–N2", "group": "NH₂(C)(C), which leaves", "length_ang": 3.614, "bond_order": 0, "charge": -0.35, "hydrogen_bonds_accepted": 0}, {"atoms": "Si4–N5", "group": "NH₂", "length_ang": 1.751, "bond_order": 0.72, "charge": -1.03, "hydrogen_bonds_accepted": 1}, {"atoms": "Si4–N6", "group": "NH₂", "length_ang": 1.732, "bond_order": 0.79, "charge": -1.06, "hydrogen_bonds_accepted": 0}, {"atoms": "Si4–N7", "group": "NH₂", "length_ang": 1.755, "bond_order": 0.7, "charge": -1.02, "hydrogen_bonds_accepted": 1}, {"atoms": "Si4–O8", "group": "O", "length_ang": 1.604, "bond_order": 0.92, "charge": -1.08, "hydrogen_bonds_accepted": 2}], "imaginary_modes_counted_as_real_per_cm": ["13i"]}], "barrier": {"at_25_C_kJ_per_mol": {"ωB97M-V": 52.5, "PBE0-D3(BJ)": 57.3, "r²SCAN-D4": 46.1, "LC-ωPBE-D3(BJ)": 50.9, "ωB97M-V in C-PCM": 65.8}, "range_over_the_methods_kJ_per_mol": 19.7, "that_range_as_percent_of_ωB97M-V's_barrier": 38, "by_ωB97M-V_it_runs": "from the separate reactants to saddle 1", "its_parts_by_ωB97M-V_kJ_per_mol": {"energy_in_a_vacuum": 37.4, "the_continuum": -37.7, "zero_point_energy": 8.0, "thermal_enthalpy": -1.0, "minus_T_times_entropy": 45.8}, "the_same_rise_by_the_structures'_B3LYP-D4_kJ_per_mol": 54.2}, "rates": [{"celsius": 25, "barrier_by_ωB97M-V_kJ_per_mol": 52.5, "log10_of_the_rate_per_second_in_pure_water": {"ωB97M-V": 3.6, "PBE0-D3(BJ)": 2.8, "r²SCAN-D4": 4.7, "LC-ωPBE-D3(BJ)": 3.9, "ωB97M-V in C-PCM": 1.3}}, {"celsius": 80, "barrier_by_ωB97M-V_kJ_per_mol": 61.4, "log10_of_the_rate_per_second_in_pure_water": {"ωB97M-V": 3.8, "PBE0-D3(BJ)": 3.4, "r²SCAN-D4": 5.0, "LC-ωPBE-D3(BJ)": 4.0, "ωB97M-V in C-PCM": 1.8}}, {"celsius": 160, "barrier_by_ωB97M-V_kJ_per_mol": 74.2, "log10_of_the_rate_per_second_in_pure_water": {"ωB97M-V": 4.0, "PBE0-D3(BJ)": 3.7, "r²SCAN-D4": 5.0, "LC-ωPBE-D3(BJ)": 4.2, "ωB97M-V in C-PCM": 2.4}}], "net_reaction": {"about": "That bond's reaction with the neutral reagent, between separate molecules in the continuum with no explicit water, each at 1 mol/L but for water, which is pure. Against eight measured equilibria, ωB97M-V's net reactions are 28 kJ/mol (109%) too favourable for the four in which HF replaces a borate's OH, and 6 (47%) off on average for the rest.", "smiles": "CN(C)[Si](N)(N)N + O >> CNC + N[Si](N)(N)O", "free_energy_at_25_C_kJ_per_mol": {"ωB97M-V": -68.4, "PBE0-D3(BJ)": -65.8, "r²SCAN-D4": -71.7, "LC-ωPBE-D3(BJ)": -64.7, "CCSD(T)": -67.2, "ωB97M-V in C-PCM": -61.1}, "energy_without_thermal_terms_by_ωB97M-V_kJ_per_mol": -57.4}, "other_saddles_or_held_points": {"about": "These are the structures' own B3LYP-D4 energies, with no thermal terms, above the reactants' complex. None is on the paths above.", "list": [{"between": ["the products' complex", "an adduct"], "is_a_saddle": true, "energy_kJ_per_mol": -9.8, "changing_bonds_ang": ["N–Si 3.11"]}, {"between": ["an adduct", "an adduct"], "is_a_saddle": true, "energy_kJ_per_mol": -9.5, "changing_bonds_ang": ["O–H 1.18", "O–H 1.25"]}, {"between": ["an adduct", "an adduct"], "is_a_saddle": true, "energy_kJ_per_mol": 6.0, "changing_bonds_ang": ["N–H 1.32", "O–H 1.20"]}, {"between": ["intermediate 1", "an adduct"], "is_a_saddle": true, "energy_kJ_per_mol": 67.4, "changing_bonds_ang": ["O–H 1.05", "O–H 1.30", "O–H 1.14", "O–H 1.48"]}, {"between": ["the reactants' complex", "an adduct"], "is_a_saddle": true, "energy_kJ_per_mol": 78.5, "changing_bonds_ang": ["Si–O 2.41"]}, {"between": ["the reactants' complex", "an adduct"], "is_a_saddle": true, "energy_kJ_per_mol": 79.6, "changing_bonds_ang": ["Si–O 3.00"]}]}, "starts_in_the_search": 9060, "series": ["Si(NH₂)₃ bound to N, in which what changes is the group that leaves", "Si(NH₂)₃–N(CH₃)₂ with each etchant"], "structures_ang": {"the separate cluster": ["C -1.256 0.405 1.543", "N -0.023 0.363 0.769", "C 1.153 0.417 1.625", "Si 0.029 -0.207 -0.862", "N -1.438 0.352 -1.575", "N 1.564 0.300 -1.463", "N 0.012 -1.897 -1.226", "H -2.136 0.360 0.888", "H -1.323 -0.439 2.261", "H -1.317 1.338 2.135", "H 2.076 0.389 1.033", "H 1.160 1.347 2.225", "H 1.183 -0.430 2.341", "H -1.742 1.312 -1.429", "H -1.671 0.048 -2.518", "H 1.890 1.249 -1.295", "H 1.852 -0.014 -2.387", "H 0.826 -2.462 -0.997", "H -0.840 -2.430 -1.067"], "the reactants' complex": ["C 0.777 0.488 -2.629", "N -0.216 -0.105 -1.726", "C -1.072 -1.061 -2.436", "Si 0.291 -0.446 -0.095", "N -1.154 -0.791 0.790", "N 1.056 0.943 0.597", "N 1.444 -1.720 0.145", "O 1.786 -1.884 3.016", "O -2.357 1.687 1.426", "O 0.730 0.741 3.394", "O -1.951 2.158 -1.359", "H 1.454 -0.273 -3.064", "H 1.389 1.231 -2.100", "H 0.266 0.999 -3.463", "H -1.566 -0.559 -3.285", "H -1.861 -1.456 -1.781", "H -0.498 -1.918 -2.838", "H -1.026 -1.261 1.687", "H -1.929 -1.237 0.302", "H 2.073 0.996 0.517", "H 0.665 1.852 0.346", "H 1.137 -2.659 -0.111", "H 2.381 -1.575 -0.237", "H 1.450 -1.001 3.280", "H 1.707 -1.871 2.031", "H -1.921 0.805 1.271", "H -1.734 2.171 1.990", "H 0.842 0.883 2.414", "H 1.349 1.361 3.809", "H -1.362 1.373 -1.490", "H -2.152 2.128 -0.400"], "saddle 1": ["C -2.056 0.141 0.292", "N -0.604 0.371 0.523", "C -0.382 1.547 1.407", "Si 0.312 -1.190 1.094", "N -0.325 -1.512 2.659", "N -0.217 -2.515 0.174", "N 1.915 -0.731 1.409", "O -0.735 -0.358 -2.983", "O 1.187 -0.602 -1.291", "O 2.073 1.817 -1.266", "O -0.502 2.364 -2.283", "H -2.186 -0.662 -0.440", "H -2.512 1.066 -0.084", "H -2.529 -0.144 1.241", "H -0.821 1.344 2.392", "H 0.694 1.723 1.512", "H -0.864 2.427 0.962", "H -1.261 -1.891 2.769", "H -0.091 -0.911 3.446", "H -0.193 -2.519 -0.839", "H -0.850 -3.204 0.571", "H 2.360 -0.999 2.282", "H 2.571 -0.498 0.673", "H -0.391 -0.492 -3.878", "H 0.062 -0.523 -2.356", "H -0.185 0.590 -0.387", "H 1.847 -1.273 -1.511", "H 2.161 2.056 -0.332", "H 1.795 0.828 -1.262", "H -0.677 1.446 -2.589", "H 0.404 2.301 -1.904"], "intermediate 1": ["C -1.844 -0.696 -1.084", "N -0.783 0.161 -1.659", "C -1.385 1.369 -2.264", "Si 0.936 0.488 -0.333", "N 1.623 1.413 -1.625", "N 1.096 -1.268 -0.340", "N -0.230 1.191 0.779", "O 0.027 -2.471 1.956", "O 1.994 -0.744 3.135", "O 2.236 0.754 0.808", "O -1.752 -0.386 2.483", "H -2.578 -0.973 -1.857", "H -2.364 -0.147 -0.289", "H -1.409 -1.607 -0.658", "H -0.624 1.949 -2.798", "H -1.823 2.000 -1.479", "H -2.185 1.090 -2.969", "H 2.593 1.706 -1.542", "H 1.372 1.290 -2.601", "H 0.767 -1.790 -1.151", "H 2.049 -1.576 -0.145", "H 0.206 1.814 1.458", "H -1.018 1.690 0.371", "H 0.360 -2.074 1.102", "H -0.692 -1.854 2.219", "H 1.345 -1.422 2.850", "H -0.359 -0.367 -2.428", "H 3.112 0.500 0.486", "H 2.095 -0.179 2.333", "H -1.584 -0.032 3.369", "H -1.182 0.171 1.872"], "saddle 2": ["C -0.830 -0.393 -3.016", "N -1.056 0.284 -1.739", "C -2.192 -0.286 -1.011", "Si 1.143 0.544 -0.173", "N 1.807 1.185 -1.624", "N 0.892 -1.177 -0.132", "N -0.027 1.476 0.729", "O -0.233 -2.008 2.310", "O 1.978 -0.582 3.387", "O 2.432 0.722 0.912", "O -1.731 0.328 2.610", "H -1.739 -0.424 -3.646", "H -0.512 -1.434 -2.839", "H -0.036 0.113 -3.585", "H -2.391 0.298 -0.103", "H -1.958 -1.319 -0.709", "H -3.114 -0.313 -1.622", "H 2.449 1.970 -1.527", "H 1.247 1.296 -2.464", "H 0.336 -1.591 -0.877", "H 1.764 -1.703 -0.062", "H 0.426 2.182 1.312", "H -0.737 1.952 0.175", "H 0.124 -1.745 1.417", "H -0.865 -1.283 2.513", "H 1.220 -1.150 3.126", "H -1.254 1.268 -1.931", "H 3.289 0.385 0.613", "H 2.181 -0.088 2.564", "H -1.511 0.760 3.450", "H -1.102 0.732 1.942"], "the products' complex": ["C 0.288 -2.942 -0.227", "N -0.398 -1.813 -0.890", "C -0.640 -1.999 -2.335", "Si 0.005 1.699 -0.138", "N 1.041 3.052 0.265", "N -1.124 2.212 -1.347", "N -1.039 1.309 1.217", "O 0.931 0.431 -0.465", "O 2.429 -0.485 1.475", "O -2.700 -0.807 0.512", "O 2.402 2.114 2.588", "H -0.305 -3.859 -0.345", "H 1.278 -3.080 -0.682", "H 0.403 -2.708 0.839", "H -1.267 -2.887 -2.498", "H 0.322 -2.126 -2.850", "H -1.151 -1.108 -2.724", "H 0.577 3.945 0.434", "H 1.818 3.217 -0.377", "H -1.834 1.551 -1.659", "H 1.839 -0.152 0.720", "H -1.301 -1.624 -0.408", "H -0.553 0.946 2.039", "H -1.656 2.061 1.529", "H 2.468 1.168 2.330", "H -2.925 -1.280 1.326", "H 1.893 -1.146 1.937", "H -0.766 2.726 -2.151", "H -2.137 -0.029 0.808", "H 0.173 -0.904 -0.737", "H 1.928 2.519 1.814"]}, "run_times": ["search by a learned potential (OrbMol-v2) plus a model of solvation (31 atoms): 1,077 s on 32 vCPUs (AMD EPYC).", "convergence of saddles, with the descents to their ends, by B3LYP-D4 in C-PCM water, in PySCF, 9 runs (31 atoms): 269 to 841 s each on 8 vCPUs (AMD EPYC, Intel Xeon).", "relaxation of the lowest candidates by B3LYP-D4 in C-PCM water, in PySCF, 3 runs (31 atoms): 422 to 515 s each on 8 vCPUs (AMD EPYC).", "vibrations by B3LYP-D4 in C-PCM water, in PySCF, 6 runs (19 to 31 atoms): 210 to 1,315 s each on 16 vCPUs (AMD EPYC, Intel Xeon).", "def2-TZVPD single points in PySCF, in four functionals in SMD water, and in ωB97M-V also in C-PCM and a vacuum, 15 runs (3 to 31 atoms): 18 to 1,468 s each on 4 vCPUs (AMD EPYC, Intel Xeon).", "search by a learned potential (OrbMol-v2) plus a model of solvation, 3 runs (12 to 19 atoms): 99 to 287 s each on 16 vCPUs (AMD EPYC, Intel Xeon).", "relaxation of the lowest candidates by B3LYP-D4 in C-PCM water, in PySCF, 5 runs (3 to 19 atoms): 17 to 256 s each on 4 vCPUs (AMD EPYC).", "vibrations by B3LYP-D4 in C-PCM water, in PySCF, 4 runs (3 to 12 atoms): 7 to 235 s each on 4 vCPUs (AMD EPYC, Intel Xeon).", "search by a learned potential (OrbMol-v2) plus a model of solvation, 2 runs (3 to 10 atoms): 10 to 20 s each on 4 vCPUs (AMD EPYC)."]}